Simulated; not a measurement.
{"formula": "MgIn2F4", "space_group": "I4/mmm", "property": "orbital make-up of the electronic states", "method": {"name": "r²SCAN, with Löwdin's projections of the states", "program": "our DFT code", "known_error": "In our tests on 61 crystals, our DFT code and VASP agreed within 0.05 eV on a centre and 1 point on a share nine times in ten, but another choice of orbitals often changes a share by 10 to 60% of itself, and typically moves a centre by 0.1 eV, or by 0.3 for an early metal's d and 0.7 for a metal's p."}, "notes": ["Our DFT code projects the states on free atoms' orbitals, made orthogonal by Löwdin's method, and our own script averages over energy, so counts and shares are approximate.", "A shell's centre is the mean energy of the middle 80% of its filled states, over all its element's atoms, and its marks are the means around their 10% and 90% points. Its count includes its share of the bonds, so a formally empty shell has one too.", "What a shell has below the lowest energy that is counted, as in the 2s bands of N, O and F, is left out, so its count can be short.", "Energies are from the valence-band top, and states are counted down to −12 eV, or −17 for In 5s. A shell may have gaps between its marks, so its centre is a mean and needn't be a level. Weight in a distant band can pull a mark far out, and the centre too.", "The shares of the highest filled and the lowest empty state are means over any states that are degenerate with them. Those within 0.3 eV can differ, since a flatter band nearby can outweigh that state.", "The rest of the states lies in shells that aren't named, such as most elements' outer s, or in no orbital, as between the atoms. Most metals' empty p shells aren't projected on, so their neighbours' counts and shares take in part of that weight.", "These states are calculated without spin–orbit coupling, which would split In 5p.", "The remaining notes are on the crystal's structure and ground state.", "The gap of a halide in r²SCAN is typically 25 to 35% too narrow, by our tests."], "structure": {"cell": {"a": 3.931, "c": 14.96}, "sites": [["Mg", "2a", 0, 0, 0], ["In", "4e", 0, 0, 0.3519], ["F", "4c", 0, 0.5, 0], ["F", "4e", 0, 0, 0.1316]], "relaxed_in": "r²SCAN", "starting_structure": "a calculated one from the Alexandria database"}, "values": {"filled_shells": {"In 5s": {"electrons_per_atom": 1.8, "centre_eV": -1.63, "lower_mark_eV": -5.2, "upper_mark_eV": -0.2}, "In 5p": {"electrons_per_atom": 0.5, "centre_eV": -3.58, "lower_mark_eV": -5.1, "upper_mark_eV": -0.8}, "F 2p": {"electrons_per_atom": 5.7, "centre_eV": -3.86, "lower_mark_eV": -5.3, "upper_mark_eV": -2.7}}, "shares_within_0.3_eV_of_the_valence_band_top_percent": {"In 5s": 70, "F 2p": 27, "In 5p": 2, "the rest": 1}, "shares_within_0.3_eV_of_the_conduction_band_bottom_percent": {"In 5p": 83, "F 2p": 5, "In 5s": 3, "the rest": 9}, "shares_of_the_highest_filled_state_percent": {"In 5s": 68, "F 2p": 29, "In 5p": 2, "the rest": 1}, "shares_of_the_lowest_empty_state_percent": {"In 5p": 86, "F 2p": 3, "In 5s": 1, "the rest": 10}}, "ground_state": {"method": "r²SCAN", "program": "our DFT code", "energy_above_hull_meV_per_atom": 115, "magnetic_order": "none"}, "run_times": {"this_property": ["Our DFT code, r²SCAN single point with density of states (7 atoms, 7×7×7 k-mesh, 15×15×15 k-mesh for the density of states): 13 s on 16 vCPUs (Intel Xeon)."]}}